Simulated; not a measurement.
{"formula": "Rb2MgSnSe4", "space_group": "I-42m", "property": "electric field gradients and quadrupole couplings", "method": {"name": "r²SCAN+rVV10", "program": "dft", "known_error": "In our tests on 74 crystals, 83 quadrupole couplings of various elements lay typically 10% from the measured ones, and within 25% four times in five, though small ones can be far off."}, "notes": ["The gradients are for atoms at rest. Vzz is the tensor's principal value of largest size. A coupling is the size of eQVzz/h, for the isotope's tabulated quadrupole moment Q (Stone, IAEA, INDC(NDS)-0833, 2021).", "Spin–orbit coupling is left out, which can move the gradients at and beside Sn. In our tests it moved some heavy elements' by next to nothing, and Bi's in Bi₂Se₃ by over half.", "The remaining notes are on the crystal's structure and ground state.", "The gap in r²SCAN+rVV10 is typically 20 to 30% too narrow, by our tests.", "With spin–orbit coupling a gap in r²SCAN+rVV10 is usually too narrow, so it needn't be nearer the real one than the gap without."], "values": {"sites": {"Rb": {"Vzz_1e21_V_per_m2": 5.67, "asymmetry": 0.14, "isotope": "87Rb", "quadrupole_coupling_size_MHz": 18.3, "highest_NQR_line_MHz": 9.18}, "Mg": {"Vzz_1e21_V_per_m2": -0.82, "asymmetry": 0.0, "Vzz_axis": "along c", "isotope": "25Mg", "quadrupole_coupling_size_MHz": 3.94, "highest_NQR_line_MHz": 1.18}, "Sn": {"Vzz_1e21_V_per_m2": -3.68, "asymmetry": 0.0}, "Se": {"Vzz_1e21_V_per_m2": 31.5, "asymmetry": 0.26}}}, "structure": {"cell": {"a": 8.284, "c": 6.87}, "sites": [["Rb", "4c", 0, 0.5, 0], ["Mg", "2a", 0, 0, 0], ["Sn", "2b", 0, 0, 0.5], ["Se", "8i", 0.1651, 0.1651, 0.2582]], "relaxed_in": "r²SCAN+rVV10", "starting_structure": "a calculated one, made by putting other elements into a structure from the Materials Project or the Crystallography Open Database and relaxing it with the learned potential PET-OMat"}, "ground_state": {"method": "r²SCAN+rVV10", "program": "dft", "energy_above_hull_meV_per_atom": 0, "magnetic_order": "none"}, "run_times": {"this_property": ["r²SCAN+rVV10 single point with electric field gradients (8 atoms, 192 k-points): 47 s on 4 vCPUs (Intel Xeon)."]}}